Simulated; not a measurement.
{"fragment": "SiH3OC(CH3)(CHC(CH3)(O))", "formula": "SiC5H10O2", "face": "MnP-type RhSi(011)", "about": "Part of a network of reactions for the thermal atomic layer deposition of RhSi on itself. The slab was cut from the crystal at rev-vdW-DF2's lattice (a = 5.570, b = 3.107, c = 6.393 Å), and is 7.0 Å thick, with its lowest 50% of atoms held and Si outermost. In rev-vdW-DF2 it had the lowest surface energy of 38 endings of 9 low-index faces that aren't polar, each in its smallest cell, at chemical potentials midway between those of the film's equilibria with its two neighbouring solids. In rev-vdW-DF2's tests of this slab with Cl, CO and an adatom, a finer k-mesh than the energies' moved an energy of adsorption by up to 0.02 eV (1.2%), and more held layers by 0.05 eV (3.8%), where the percentages are of those energies' mean size. The film is taken to be this form of the crystal, though it may grow in another, or be amorphous.", "method": "Plane-wave PAW DFT. rev-vdW-DF2 made the structures and vibrations, from starts that learned potentials proposed, and r²SCAN+rVV10, optB88-vdW and RPBE are single points on those structures. optB88-vdW is close kin to rev-vdW-DF2, so their agreement shows little, and RPBE has no dispersion, so it binds large fragments too weakly. A star marks what is adsorbed. Each fragment is alone in its cell on a clean face, where a film that grows is crowded and rough. Energies are electronic, with no zero-point energy unless they say so. The slab is Rh48Si48, with its lowest 48 atoms held, in a cell of 1.58 nm² by 25 Å, with a dipole correction. Its k-mesh is 2×2 shifted for structures and 2×2 shifted for energies, which are extrapolated from a Gaussian smearing of 0.2 eV. Each energy had a search for lower electronic states. rev-vdW-DF2's also tested for a magnet, and the other methods have spin only where it found one. Free molecules and solids were relaxed in rev-vdW-DF2 too, in cells and meshes of their own, and each method has one cutoff for them and the slab. Atoms count as bonded within 1.22 times the sum of their covalent radii plus 0.1 Å, and hollows of different stacking aren't told apart. Wavenumbers are with the slab held still, so by the reduced mass the stretch of a bond to one of its atoms is too low, by up to about half where that atom is much the lighter.", "search": "The learned potential PET-MAD relaxed 112 starts, which were made by bringing the free molecule down onto the face, so a form that lies behind a barrier isn't among them. It then tried 96 changes to the lowest. Another learned potential relaxed 144 more starts. DFT relaxed 2 of the proposed structures.", "known_errors": ["Against 9 binding energies of H, O and small molecules on Ru, Rh and Ir, derived from measurements, the mean absolute error was 0.33 eV (29% of the mean size) in rev-vdW-DF2, 0.49 (43%) in r²SCAN+rVV10, 0.33 (29%) in optB88-vdW and 0.29 (25%) in RPBE. In rev-vdW-DF2, all of them were too strong. RPBE's error is mostly that of NH₃ and two alkanes, which it binds too weakly or not at all. In rev-vdW-DF2, 7 differences between them of over 0.2 eV (0.61 on average) were 25% off, and 100% had the right sign. So rev-vdW-DF2 missed our pass mark (0.2 eV and 25%, with differences under 50% off and 85% right in sign). Trends between faces are barely tested. No measured case had a halogen, a precursor or a large ligand, or was on Mo or a compound.", "A random 75 early fragments were searched again, about three times as hard and from another seed. In rev-vdW-DF2 that found a state over 0.1 eV lower (3% of a mean formation energy) in 6 of them, by at most 0.8 eV. The larger ones among them had had about 50 to 65 starts on PET-MAD, where later ones have 112."], "first_starts_that_became_something_else_on_PET-MAD": {"SiH2OC(CH3)(CHC(CH3)(O))* + H*": 10}, "adsorption_energy_eV": {"reaction": "SiH3OC(CH3)(CHC(CH3)(O))(g) → SiH3OC(CH3)(CHC(CH3)(O))*", "rev-vdW-DF2": -1.9, "r²SCAN+rVV10": -2.13, "optB88-vdW": -2.07, "RPBE": -0.3, "range": "1.83 eV, 114% of their mean size (0.23 eV without RPBE)", "signs": "agree"}, "formation_energy_eV": {"reaction": "5 CH4(g) + 2 H2O(g) + SiH4(g) → SiH3OC(CH3)(CHC(CH3)(O))* + 9 H2(g)", "rev-vdW-DF2": 3.25, "r²SCAN+rVV10": 3.7, "optB88-vdW": 2.93, "RPBE": 5.91, "range": "2.98 eV, 75% of their mean size (0.77 eV without RPBE)", "signs": "agree"}, "desorption": {"about": "Whole, by detailed balance with an ideal gas, assuming that every collision sticks with no barrier, on 15 sites a nm². It may react sooner. The adsorbate's atoms vibrate harmonically on a rigid slab, with imaginary modes and those under 50 cm⁻¹ raised to that, which understates the entropy of what is loosely bound.", "°C": [200, 300, 400], "rev-vdW-DF2_zero_point_change_on_adsorbing_eV": -0.03, "free_energy_of_adsorption_at_10_Pa_eV": {"rev-vdW-DF2": [-0.43, -0.12, 0.18], "r²SCAN+rVV10": [-0.66, -0.35, -0.05], "optB88-vdW": [-0.6, -0.29, 0.01]}, "log10_rate_constant_per_s": {"rev-vdW-DF2": [-0.7, 2.7, 5.1], "r²SCAN+rVV10": [-3.2, 0.7, 3.4], "optB88-vdW": [-2.6, 1.2, 3.9], "range": [2.5, 2.0, 1.7]}, "unbound_at_this_structure_or_too_weakly_bound_for_a_rate_in": ["RPBE"]}, "in_rev-vdW-DF2": {"bonded": "O to 1 Si; C to 1 Si", "bonds_to_the_slab_Å": {"O6–Si(s)": [1.7], "C9–Si(s)": [1.98]}, "own_bonds_Å": {"C1–C5": 1.49, "C5–O6": 1.39, "C5–C7": 1.35, "C7–C9": 1.5, "C9–C10": 1.53, "C9–O14": 1.45, "O14–Si15": 1.66, "Si15–H16": 1.49, "Si15–H17": 1.54, "Si15–H18": 1.49}, "bader_charge_e": -1.34, "bader_charges_e": {"C1": 0.03, "C5": 0.48, "O6": -1.35, "C7": -0.04, "C9": -0.08, "C10": 0.0, "O14": -1.34, "Si15": 2.76}, "work_function_eV": {"clean": 4.84, "with_it": 4.73}, "largest_move_of_a_slab_atom_Å": 0.25, "wavenumbers_cm-1": "57 64 72 105 127 138 180 198 217 224 250 276 288 297 336 415 494 502 569 622 643 691 748 787 839 846 861 913 928 965 1004 1013 1032 1050 1145 1172 1275 1348 1354 1406 1414 1420 1428 1592 1830 2138 2186 2878 2913 2967 2983 3006 3035 3077", "poses_and_their_eV_above_it_on_the_structures_mesh": [["O to 1 Si; C to 1 Si", 0.0], ["O to 1 Si", 0.4]], "structure_Å": "C1 0.00 0.00 2.94; H2 -0.67 0.12 2.07; H3 0.06 0.96 3.46; H4 -0.47 -0.75 3.60; C5 1.34 -0.47 2.49; O6 1.29 -1.73 1.91; C7 2.47 0.26 2.63; H8 2.36 1.24 3.09; C9 3.86 -0.02 2.14; C10 4.34 -1.45 2.42; H11 3.66 -2.20 1.99; H12 5.34 -1.63 1.99; H13 4.38 -1.61 3.51; O14 4.76 0.93 2.75; Si15 6.41 0.81 2.70; H16 6.94 -0.02 3.82; H17 6.91 0.11 1.41; H18 6.97 2.18 2.74; Si(s) 1.23 -2.00 0.24; Si(s) 3.67 0.46 0.22"}, "run_times": ["a search for a fragment's poses with the learned potential PET-MAD (114 atoms): 1,216 s on 16 vCPUs (AMD EPYC).", "relaxations with a learned potential, and not DFT (114 atoms): 51 s on one shared H100.", "rev-vdW-DF2 relaxation of a slab, 3 runs (96 to 114 atoms): 34 to 855 s each on 16 vCPUs (AMD EPYC, Intel Xeon).", "rev-vdW-DF2 single point on a slab, with a search for lower electronic states, 3 runs (96 to 114 atoms): 30 to 259 s each on 16 vCPUs (AMD EPYC).", "r²SCAN+rVV10 single point on a slab, with a search for lower electronic states, 2 runs (96 to 114 atoms): 138 to 158 s each on 16 vCPUs (AMD EPYC).", "optB88-vdW single point on a slab, with a search for lower electronic states, 2 runs (96 to 114 atoms): 26 to 49 s each on 16 vCPUs (AMD EPYC).", "RPBE single point on a slab, with a search for lower electronic states, 2 runs (96 to 114 atoms): 19 to 34 s each on 16 vCPUs (AMD EPYC).", "rev-vdW-DF2 force constants of an adsorbate by finite differences in the DFT code, 3 runs (114 atoms): 723 to 3,105 s each on 16 vCPUs (AMD EPYC, Intel Xeon)."]}